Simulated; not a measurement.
{"material": "amorphous Nb₀.₇Al₀.₃O₂.₂ on 4H-SiC", "family": "amorphous insulators on GaN and silicon carbide", "design": {"channel": "4H-SiC", "host": "Nb", "guest": "Al", "share": 0.3, "nitrogen": 0}, "what": "one periodic stack of amorphous Nb₀.₇Al₀.₃O₂.₂ and 4H-SiC(0001), with two interfaces", "formula": "Al9Nb21C120H24O78Si120", "method": "Quenched from the melt with the learned potential PET-MAD, and partly relaxed in r²SCAN with the channel's inner planes held. The barriers use this stack's line-up, HSE06 edges for the channel, and dielectric-dependent PBE0 edges for the vibrating glass. The channel is two mirrored halves, whose backs are capped with hydrogen and face each other across a gap.", "check_against_measurements": {"summary": "Barriers for holes were compared with 18 photoemission values from three groups, mostly of simple oxides on GaN. A change of insulator within one group's values was 0.63 eV off, against 1.03 eV for predicting no change, but among the metal oxides alone it was hardly better than predicting no change. Barriers for electrons failed the same check (1.6 eV off, no better than no change), and oxynitrides, the interface's own dipole and the other properties are unchecked.", "properties": {"barrier for holes": {"bar": "missed, with an error in a change of 0.63 eV, where 0.5 was allowed and predicting no change gives 1.03", "least_change_taken_as_resolved": "0.65 eV"}}, "failed": {"barrier for electrons": "an error in a change of 1.63 eV, against a bar of 0.50 and 1.60 for predicting no change"}}, "known_limit": "Against 12 measured cases on GaN and SiC, ten of this method's conduction edges were within about 0.8 eV, as often high as low. MgO's was about 3 eV too low, and that of an oxide of Al and Ti 1.5 eV too high. So a change in the barrier for electrons between insulators was no better than predicting none.", "caveats": ["By our own rule, a cell is partly crystallised if its cations' strongest Bragg peak is over half a perfect crystal's. Glassy ones have 0.15 to 0.4 of it, and some lie between.", "The hybrid's gaps of these glasses can miss those of real films by about 2 eV either way. Silica's is 9.9 eV against a measured 8.9 (Afanas'ev and Stesmans, 2000), and MgO's barriers on GaN are 2.3 eV for holes and 0.1 for electrons, against a measured 1.2 and 2.8 (Supardan and colleagues, 2019)."], "quench_ps": 13.8, "partly_crystallised": false, "strongest_bragg_peak_of_the_cations": 0.298, "barriers_ev": {"electrons": -0.315, "holes": 2.975}, "r2scan_gap_at_one_k_point_ev": 1.29, "largest_force_left_ev_angstrom": 0.195, "structure_from_learned_potential": {"lattice_angstrom": [[9.228, 5.328, 0.0], [-9.228, 5.328, 0.0], [0.0, 0.0, 47.659]], "sites_fractional": [["Si", 0.9993, 0.4994, 0.5748], ["Si", 0.1591, 0.8271, 0.5765], ["Si", 0.9996, 0.9998, 0.5733], ["Si", 0.169, 0.3344, 0.5743], ["Si", 0.3333, 0.6682, 0.5747], ["Si", 0.3315, 0.168, 0.5749], ["Si", 0.5004, 0.4983, 0.5752], ["Si", 0.6686, 0.8352, 0.5748], ["Si", 0.4979, 0.0038, 0.5766], ["Si", 0.6629, 0.3319, 0.5762], ["Si", 0.832, 0.6629, 0.5751], ["Si", 0.8362, 0.1664, 0.5746], ["C", 0.1669, 0.6663, 0.5617], ["C", 0.329, 0.9979, 0.5631], ["C", 0.1663, 0.167, 0.5612], ["C", 0.3355, 0.5024, 0.5619], ["C", 0.5008, 0.8366, 0.5631], ["C", 0.4986, 0.3323, 0.5612], ["C", 0.666, 0.6667, 0.5624], ["C", 0.8327, 0.9996, 0.5606], ["C", 0.667, 0.1668, 0.563], ["C", 0.8308, 0.4966, 0.5616], ["C", 0.9972, 0.8312, 0.5617], ["C", 0.0015, 0.3335, 0.562], ["Si", 0.1667, 0.6668, 0.5223], ["Si", 0.3323, 0.9994, 0.5229], ["Si", 0.1669, 0.1668, 0.5219], ["Si", 0.3338, 0.5005, 0.5222], ["Si", 0.5002, 0.8344, 0.5227], ["Si", 0.4999, 0.3332, 0.5222], ["Si", 0.6667, 0.6666, 0.5225], ["Si", 0.8329, 0.9997, 0.5217], ["Si", 0.6665, 0.1668, 0.5228], ["Si", 0.8325, 0.4991, 0.5224], ["Si", 0.9996, 0.8326, 0.5223], ["Si", 0.0001, 0.3334, 0.5223], ["C", 0.1667, 0.5, 0.5091], ["C", 0.3333, 0.8333, 0.5091], ["C", 0.1667, 1.0, 0.5091], ["C", 0.3333, 0.3333, 0.5091], ["C", 0.5, 0.6667, 0.5091], ["C", 0.5, 0.1667, 0.5091], ["C", 0.6667, 0.5, 0.5091], ["C", 0.8333, 0.8333, 0.5091], ["C", 0.6667, 1.0, 0.5091], ["C", 0.8333, 0.3333, 0.5091], ["C", 0.0, 0.6667, 0.5091], ["C", 0.0, 0.1667, 0.5091], ["Si", 0.1667, 0.5, 0.4693], ["Si", 0.3333, 0.8333, 0.4693], ["Si", 0.1667, 1.0, 0.4693], ["Si", 0.3333, 0.3333, 0.4693], ["Si", 0.5, 0.6667, 0.4693], ["Si", 0.5, 0.1667, 0.4693], ["Si", 0.6667, 0.5, 0.4693], ["Si", 0.8333, 0.8333, 0.4693], ["Si", 0.6667, 1.0, 0.4693], ["Si", 0.8333, 0.3333, 0.4693], ["Si", 0.0, 0.6667, 0.4693], ["Si", 0.0, 0.1667, 0.4693], ["C", 0.1667, 0.6667, 0.4561], ["C", 0.3333, 0.0, 0.4561], ["C", 0.1667, 0.1667, 0.4561], ["C", 0.3333, 0.5, 0.4561], ["C", 0.5, 0.8333, 0.4561], ["C", 0.5, 0.3333, 0.4561], ["C", 0.6667, 0.6667, 0.4561], ["C", 0.8333, 0.0, 0.4561], ["C", 0.6667, 0.1667, 0.4561], ["C", 0.8333, 0.5, 0.4561], ["C", 0.0, 0.8333, 0.4561], ["C", 0.0, 0.3333, 0.4561], ["Si", 0.1667, 0.6667, 0.4165], ["Si", 0.3333, 0.0, 0.4165], ["Si", 0.1667, 0.1667, 0.4165], ["Si", 0.3333, 0.5, 0.4165], ["Si", 0.5, 0.8333, 0.4165], ["Si", 0.5, 0.3333, 0.4165], ["Si", 0.6667, 0.6667, 0.4165], ["Si", 0.8333, 0.0, 0.4165], ["Si", 0.6667, 0.1667, 0.4165], ["Si", 0.8333, 0.5, 0.4165], ["Si", 0.0, 0.8333, 0.4165], ["Si", 0.0, 0.3333, 0.4165], ["C", 1.0, 0.5, 0.4034], ["C", 0.1667, 0.8333, 0.4034], ["C", 0.0, 0.0, 0.4034], ["C", 0.1667, 0.3333, 0.4034], ["C", 0.3333, 0.6667, 0.4034], ["C", 0.3333, 0.1667, 0.4034], ["C", 0.5, 0.5, 0.4034], ["C", 0.6667, 0.8333, 0.4034], ["C", 0.5, 1.0, 0.4034], ["C", 0.6667, 0.3333, 0.4034], ["C", 0.8333, 0.6667, 0.4034], ["C", 0.8333, 0.1667, 0.4034], ["Si", 1.0, 0.5, 0.3637], ["Si", 0.1667, 0.8333, 0.3637], ["Si", 0.0, 0.0, 0.3637], ["Si", 0.1667, 0.3333, 0.3637], ["Si", 0.3333, 0.6667, 0.3637], ["Si", 0.3333, 0.1667, 0.3637], ["Si", 0.5, 0.5, 0.3637], ["Si", 0.6667, 0.8333, 0.3637], ["Si", 0.5, 1.0, 0.3637], ["Si", 0.6667, 0.3333, 0.3637], ["Si", 0.8333, 0.6667, 0.3637], ["Si", 0.8333, 0.1667, 0.3637], ["C", 0.1667, 0.6667, 0.3504], ["C", 0.3333, 0.0, 0.3504], ["C", 0.1667, 0.1667, 0.3504], ["C", 0.3333, 0.5, 0.3504], ["C", 0.5, 0.8333, 0.3504], ["C", 0.5, 0.3333, 0.3504], ["C", 0.6667, 0.6667, 0.3504], ["C", 0.8333, 0.0, 0.3504], ["C", 0.6667, 0.1667, 0.3504], ["C", 0.8333, 0.5, 0.3504], ["C", 0.0, 0.8333, 0.3504], ["C", 0.0, 0.3333, 0.3504], ["H", 0.1667, 0.6667, 0.328], ["H", 0.3333, 0.0, 0.328], ["H", 0.1667, 0.1667, 0.328], ["H", 0.3333, 0.5, 0.328], ["H", 0.5, 0.8333, 0.328], ["H", 0.5, 0.3333, 0.328], ["H", 0.6667, 0.6667, 0.328], ["H", 0.8333, 0.0, 0.328], ["H", 0.6667, 0.1667, 0.328], ["H", 0.8333, 0.5, 0.328], ["H", 0.0, 0.8333, 0.328], ["H", 0.0, 0.3333, 0.328], ["Si", 0.004, 0.5062, 0.0], ["Si", 0.1708, 0.8394, 0.0008], ["Si", 0.0051, 0.0053, 0.9982], ["Si", 0.1653, 0.3338, 0.9972], ["Si", 0.3378, 0.6778, 0.9983], ["Si", 0.3318, 0.1678, 0.9994], ["Si", 0.4993, 0.506, 0.9995], ["Si", 0.6686, 0.836, 0.0003], ["Si", 0.5, 0.005, 0.002], ["Si", 0.6679, 0.3399, 0.997], ["Si", 0.8398, 0.6704, 0.9991], ["Si", 0.8305, 0.1665, 0.0004], ["C", 0.1704, 0.6719, 0.0132], ["C", 0.3341, 0.0036, 0.0145], ["C", 0.167, 0.171, 0.013], ["C", 0.3314, 0.5047, 0.0114], ["C", 0.504, 0.8382, 0.0136], ["C", 0.5008, 0.3379, 0.0115], ["C", 0.6702, 0.6695, 0.0124], ["C", 0.8358, 0.0018, 0.0126], ["C", 0.6675, 0.1734, 0.0127], ["C", 0.8346, 0.5023, 0.0126], ["C", 0.0025, 0.8377, 0.0129], ["C", 0.9996, 0.3353, 0.0118], ["Si", 0.1676, 0.6676, 0.0527], ["Si", 0.333, 0.0005, 0.0533], ["Si", 0.1666, 0.1676, 0.0522], ["Si", 0.3324, 0.5004, 0.0518], ["Si", 0.5005, 0.8336, 0.0529], ["Si", 0.5002, 0.3342, 0.0519], ["Si", 0.6675, 0.667, 0.0524], ["Si", 0.8342, 0.0002, 0.0525], ["Si", 0.667, 0.1687, 0.0526], ["Si", 0.8332, 0.5001, 0.0523], ["Si", 0.0004, 0.8343, 0.0525], ["Si", 0.0002, 0.3336, 0.0521], ["C", 0.1667, 0.5, 0.0659], ["C", 0.3333, 0.8333, 0.0659], ["C", 0.1667, 1.0, 0.0659], ["C", 0.3333, 0.3333, 0.0659], ["C", 0.5, 0.6667, 0.0659], ["C", 0.5, 0.1667, 0.0659], ["C", 0.6667, 0.5, 0.0659], ["C", 0.8333, 0.8333, 0.0659], ["C", 0.6667, 1.0, 0.0659], ["C", 0.8333, 0.3333, 0.0659], ["C", 0.0, 0.6667, 0.0659], ["C", 0.0, 0.1667, 0.0659], ["Si", 0.1667, 0.5, 0.1057], ["Si", 0.3333, 0.8333, 0.1057], ["Si", 0.1667, 1.0, 0.1057], ["Si", 0.3333, 0.3333, 0.1057], ["Si", 0.5, 0.6667, 0.1057], ["Si", 0.5, 0.1667, 0.1057], ["Si", 0.6667, 0.5, 0.1057], ["Si", 0.8333, 0.8333, 0.1057], ["Si", 0.6667, 1.0, 0.1057], ["Si", 0.8333, 0.3333, 0.1057], ["Si", 0.0, 0.6667, 0.1057], ["Si", 0.0, 0.1667, 0.1057], ["C", 0.1667, 0.6667, 0.1189], ["C", 0.3333, 0.0, 0.1189], ["C", 0.1667, 0.1667, 0.1189], ["C", 0.3333, 0.5, 0.1189], ["C", 0.5, 0.8333, 0.1189], ["C", 0.5, 0.3333, 0.1189], ["C", 0.6667, 0.6667, 0.1189], ["C", 0.8333, 0.0, 0.1189], ["C", 0.6667, 0.1667, 0.1189], ["C", 0.8333, 0.5, 0.1189], ["C", 0.0, 0.8333, 0.1189], ["C", 0.0, 0.3333, 0.1189], ["Si", 0.1667, 0.6667, 0.1585], ["Si", 0.3333, 0.0, 0.1585], ["Si", 0.1667, 0.1667, 0.1585], ["Si", 0.3333, 0.5, 0.1585], ["Si", 0.5, 0.8333, 0.1585], ["Si", 0.5, 0.3333, 0.1585], ["Si", 0.6667, 0.6667, 0.1585], ["Si", 0.8333, 0.0, 0.1585], ["Si", 0.6667, 0.1667, 0.1585], ["Si", 0.8333, 0.5, 0.1585], ["Si", 0.0, 0.8333, 0.1585], ["Si", 0.0, 0.3333, 0.1585], ["C", 1.0, 0.5, 0.1716], ["C", 0.1667, 0.8333, 0.1716], ["C", 0.0, 0.0, 0.1716], ["C", 0.1667, 0.3333, 0.1716], ["C", 0.3333, 0.6667, 0.1716], ["C", 0.3333, 0.1667, 0.1716], ["C", 0.5, 0.5, 0.1716], ["C", 0.6667, 0.8333, 0.1716], ["C", 0.5, 1.0, 0.1716], ["C", 0.6667, 0.3333, 0.1716], ["C", 0.8333, 0.6667, 0.1716], ["C", 0.8333, 0.1667, 0.1716], ["Si", 1.0, 0.5, 0.2113], ["Si", 0.1667, 0.8333, 0.2113], ["Si", 0.0, 0.0, 0.2113], ["Si", 0.1667, 0.3333, 0.2113], ["Si", 0.3333, 0.6667, 0.2113], ["Si", 0.3333, 0.1667, 0.2113], ["Si", 0.5, 0.5, 0.2113], ["Si", 0.6667, 0.8333, 0.2113], ["Si", 0.5, 1.0, 0.2113], ["Si", 0.6667, 0.3333, 0.2113], ["Si", 0.8333, 0.6667, 0.2113], ["Si", 0.8333, 0.1667, 0.2113], ["C", 0.1667, 0.6667, 0.2246], ["C", 0.3333, 0.0, 0.2246], ["C", 0.1667, 0.1667, 0.2246], ["C", 0.3333, 0.5, 0.2246], ["C", 0.5, 0.8333, 0.2246], ["C", 0.5, 0.3333, 0.2246], ["C", 0.6667, 0.6667, 0.2246], ["C", 0.8333, 0.0, 0.2246], ["C", 0.6667, 0.1667, 0.2246], ["C", 0.8333, 0.5, 0.2246], ["C", 0.0, 0.8333, 0.2246], ["C", 0.0, 0.3333, 0.2246], ["H", 0.1667, 0.6667, 0.247], ["H", 0.3333, 0.0, 0.247], ["H", 0.1667, 0.1667, 0.247], ["H", 0.3333, 0.5, 0.247], ["H", 0.5, 0.8333, 0.247], ["H", 0.5, 0.3333, 0.247], ["H", 0.6667, 0.6667, 0.247], ["H", 0.8333, 0.0, 0.247], ["H", 0.6667, 0.1667, 0.247], ["H", 0.8333, 0.5, 0.247], ["H", 0.0, 0.8333, 0.247], ["H", 0.0, 0.3333, 0.247], ["O", 0.0495, 0.9945, 0.8747], ["Nb", 0.2381, 0.5899, 0.8904], ["Nb", 0.5865, 0.2739, 0.8626], ["O", 0.671, 0.3494, 0.9628], ["O", 0.4808, 0.1909, 0.8156], ["O", 0.6864, 0.8513, 0.6098], ["O", 0.7813, 0.8726, 0.8132], ["O", 0.623, 0.2919, 0.8996], ["Nb", 0.3843, 0.4376, 0.8371], ["O", 0.2006, 0.7016, 0.92], ["O", 0.142, 0.6163, 0.6573], ["O", 0.8755, 0.5254, 0.917], ["O", 0.6418, 0.3278, 0.6103], ["O", 0.3514, 0.8096, 0.8687], ["Nb", 0.4147, 0.9483, 0.8432], ["Nb", 0.0094, 0.6665, 0.94], ["O", 0.7569, 0.9357, 0.8678], ["Nb", 0.3157, 0.33, 0.6365], ["O", 0.658, 0.0549, 0.7245], ["O", 0.9714, 0.8712, 0.7109], ["O", 0.1914, 0.3389, 0.6084], ["Nb", 0.119, 0.9913, 0.6762], ["O", 0.1547, 0.3273, 0.9633], ["O", 0.6175, 0.8239, 0.7669], ["Nb", 0.624, 0.9714, 0.6878], ["O", 0.0006, 0.5057, 0.6085], ["O", 0.6684, 0.8327, 0.9649], ["O", 0.2032, 0.1604, 0.9188], ["O", 0.8146, 0.4958, 0.6505], ["O", 0.1746, 0.8466, 0.9658], ["Al", 0.9377, 0.8535, 0.8071], ["O", 0.7743, 0.4122, 0.8476], ["Nb", 0.8418, 0.9992, 0.6307], ["O", 0.0792, 0.5905, 0.8679], ["O", 0.0038, 0.7757, 0.6655], ["O", 0.5003, 0.5931, 0.8128], ["O", 0.2363, 0.2464, 0.8606], ["Al", 0.1775, 0.0144, 0.9447], ["O", 0.9921, 0.0037, 0.6075], ["O", 0.0362, 0.8484, 0.9219], ["O", 0.9451, 0.078, 0.7453], ["O", 0.5896, 0.964, 0.9211], ["Nb", 0.2948, 0.1159, 0.8031], ["Al", 0.1172, 0.2605, 0.9293], ["O", 0.3553, 0.715, 0.9646], ["Nb", 0.4716, 0.1387, 0.6404], ["O", 0.3426, 0.6772, 0.6095], ["Nb", 0.7496, 0.0276, 0.8387], ["Nb", 0.0614, 0.9926, 0.7426], ["O", 0.9707, 0.8562, 0.7706], ["O", 0.0855, 0.0247, 0.818], ["O", 0.7633, 0.0644, 0.6609], ["O", 0.8082, 0.1384, 0.9662], ["Nb", 0.7434, 0.0141, 0.7568], ["O", 0.5043, 0.4892, 0.6096], ["Nb", 0.3234, 0.659, 0.6487], ["Al", 0.66, 0.4936, 0.6321], ["O", 0.5383, 0.8839, 0.8215], ["Nb", 0.7706, 0.0076, 0.9364], ["O", 0.322, 0.991, 0.9224], ["Al", 0.5939, 0.7724, 0.8028], ["Al", 0.0666, 0.1174, 0.8475], ["O", 0.5577, 0.1093, 0.6702], ["Nb", 0.391, 0.8813, 0.9377], ["O", 0.1284, 0.7987, 0.6098], ["O", 0.9441, 0.1701, 0.8369], ["O", 0.4359, 0.6563, 0.9114], ["O", 0.9331, 0.1378, 0.9172], ["O", 0.2052, 0.0839, 0.7096], ["O", 0.3799, 0.0968, 0.8674], ["O", 0.7245, 0.5826, 0.7093], ["O", 0.2956, 0.2995, 0.8076], ["O", 0.7529, 0.11, 0.7871], ["O", 0.3321, 0.1807, 0.6093], ["Nb", 0.9857, 0.6348, 0.6369], ["O", 0.6796, 0.6426, 0.6543], ["O", 0.0165, 0.5317, 0.966], ["O", 0.8234, 0.6404, 0.6091], ["O", 0.9292, 0.9587, 0.6615], ["O", 0.2705, 0.9232, 0.818], ["O", 0.1795, 0.1849, 0.6579], ["O", 0.3058, 0.5349, 0.8567], ["O", 0.4466, 0.8188, 0.6705], ["Nb", 0.7839, 0.7248, 0.6868], ["O", 0.8541, 0.6998, 0.8761], ["O", 0.5012, 0.5327, 0.9653], ["O", 0.8582, 0.6695, 0.9646], ["O", 0.2491, 0.0822, 0.765], ["O", 0.4911, 0.3293, 0.6509], ["O", 0.2834, 0.0099, 0.6556], ["O", 0.4885, 0.0048, 0.9679], ["O", 0.1584, 0.4132, 0.9066], ["O", 0.0147, 0.0081, 0.9638], ["O", 0.8506, 0.1558, 0.6088], ["Al", 0.2394, 0.1173, 0.8855], ["O", 0.7661, 0.8325, 0.9181], ["O", 0.6267, 0.111, 0.8521], ["Nb", 0.579, 0.6574, 0.934], ["Nb", 0.92, 0.6038, 0.8548], ["O", 0.6227, 0.5298, 0.9183], ["O", 0.5231, 0.4114, 0.8563], ["O", 0.3389, 0.4986, 0.6572], ["O", 0.9458, 0.7064, 0.8219], ["Al", 0.9164, 0.8569, 0.8968], ["Al", 0.6915, 0.4145, 0.9289], ["O", 0.492, 0.0216, 0.611], ["O", 0.3171, 0.1479, 0.9663], ["O", 0.6846, 0.8394, 0.697]]}, "structure_after_r2scan": {"lattice_angstrom": [[9.228, 5.328, 0.0], [-9.228, 5.328, 0.0], [0.0, 0.0, 47.659]], "sites_fractional": [["Si", 0.0004, 0.4991, 0.5746], ["Si", 0.1608, 0.8277, 0.5761], ["Si", 0.0015, 0.0004, 0.5735], ["Si", 0.1708, 0.3352, 0.5745], ["Si", 0.3346, 0.6685, 0.5745], ["Si", 0.334, 0.1691, 0.5748], ["Si", 0.5027, 0.5, 0.5751], ["Si", 0.6697, 0.8348, 0.5747], ["Si", 0.5005, 0.0046, 0.5761], ["Si", 0.6656, 0.3336, 0.5759], ["Si", 0.8335, 0.6645, 0.5751], ["Si", 0.837, 0.1659, 0.5752], ["C", 0.1678, 0.6662, 0.5617], ["C", 0.3307, 0.9985, 0.5633], ["C", 0.168, 0.1676, 0.5615], ["C", 0.3368, 0.5027, 0.562], ["C", 0.5023, 0.837, 0.5631], ["C", 0.5007, 0.3335, 0.5613], ["C", 0.6678, 0.6673, 0.5623], ["C", 0.8342, 1.0, 0.561], ["C", 0.6693, 0.1681, 0.563], ["C", 0.8328, 0.4984, 0.5618], ["C", 0.9987, 0.8321, 0.5618], ["C", 0.0023, 0.3331, 0.5624], ["Si", 0.1668, 0.6666, 0.5223], ["Si", 0.3325, 0.9994, 0.5228], ["Si", 0.167, 0.1668, 0.522], ["Si", 0.334, 0.5004, 0.5222], ["Si", 0.5005, 0.8344, 0.5226], ["Si", 0.5003, 0.3334, 0.5222], ["Si", 0.667, 0.6667, 0.5223], ["Si", 0.8332, 0.9998, 0.5218], ["Si", 0.6672, 0.1671, 0.5227], ["Si", 0.8328, 0.4993, 0.5223], ["Si", 0.9996, 0.8327, 0.5222], ["Si", 0.0003, 0.3331, 0.5224], ["C", 0.1667, 0.5, 0.5091], ["C", 0.3333, 0.8333, 0.5091], ["C", 0.1667, 1.0, 0.5091], ["C", 0.3333, 0.3333, 0.5091], ["C", 0.5, 0.6667, 0.5091], ["C", 0.5, 0.1667, 0.5091], ["C", 0.6667, 0.5, 0.5091], ["C", 0.8333, 0.8333, 0.5091], ["C", 0.6667, 1.0, 0.5091], ["C", 0.8333, 0.3333, 0.5091], ["C", 0.0, 0.6667, 0.5091], ["C", 0.0, 0.1667, 0.5091], ["Si", 0.1667, 0.5, 0.4693], ["Si", 0.3333, 0.8333, 0.4693], ["Si", 0.1667, 1.0, 0.4693], ["Si", 0.3333, 0.3333, 0.4693], ["Si", 0.5, 0.6667, 0.4693], ["Si", 0.5, 0.1667, 0.4693], ["Si", 0.6667, 0.5, 0.4693], ["Si", 0.8333, 0.8333, 0.4693], ["Si", 0.6667, 1.0, 0.4693], ["Si", 0.8333, 0.3333, 0.4693], ["Si", 0.0, 0.6667, 0.4693], ["Si", 0.0, 0.1667, 0.4693], ["C", 0.1667, 0.6667, 0.4561], ["C", 0.3333, 0.0, 0.4561], ["C", 0.1667, 0.1667, 0.4561], ["C", 0.3333, 0.5, 0.4561], ["C", 0.5, 0.8333, 0.4561], ["C", 0.5, 0.3333, 0.4561], ["C", 0.6667, 0.6667, 0.4561], ["C", 0.8333, 0.0, 0.4561], ["C", 0.6667, 0.1667, 0.4561], ["C", 0.8333, 0.5, 0.4561], ["C", 0.0, 0.8333, 0.4561], ["C", 0.0, 0.3333, 0.4561], ["Si", 0.1667, 0.6667, 0.4165], ["Si", 0.3333, 0.0, 0.4165], ["Si", 0.1667, 0.1667, 0.4165], ["Si", 0.3333, 0.5, 0.4165], ["Si", 0.5, 0.8333, 0.4165], ["Si", 0.5, 0.3333, 0.4165], ["Si", 0.6667, 0.6667, 0.4165], ["Si", 0.8333, 0.0, 0.4165], ["Si", 0.6667, 0.1667, 0.4165], ["Si", 0.8333, 0.5, 0.4165], ["Si", 0.0, 0.8333, 0.4165], ["Si", 0.0, 0.3333, 0.4165], ["C", 1.0, 0.5, 0.4034], ["C", 0.1667, 0.8333, 0.4034], ["C", 0.0, 0.0, 0.4034], ["C", 0.1667, 0.3333, 0.4034], ["C", 0.3333, 0.6667, 0.4034], ["C", 0.3333, 0.1667, 0.4034], ["C", 0.5, 0.5, 0.4034], ["C", 0.6667, 0.8333, 0.4034], ["C", 0.5, 1.0, 0.4034], ["C", 0.6667, 0.3333, 0.4034], ["C", 0.8333, 0.6667, 0.4034], ["C", 0.8333, 0.1667, 0.4034], ["Si", 1.0, 0.5, 0.3637], ["Si", 0.1667, 0.8333, 0.3637], ["Si", 0.0, 0.0, 0.3637], ["Si", 0.1667, 0.3333, 0.3637], ["Si", 0.3333, 0.6667, 0.3637], ["Si", 0.3333, 0.1667, 0.3637], ["Si", 0.5, 0.5, 0.3637], ["Si", 0.6667, 0.8333, 0.3637], ["Si", 0.5, 1.0, 0.3637], ["Si", 0.6667, 0.3333, 0.3637], ["Si", 0.8333, 0.6667, 0.3637], ["Si", 0.8333, 0.1667, 0.3637], ["C", 0.1667, 0.6667, 0.3504], ["C", 0.3333, 0.0, 0.3504], ["C", 0.1667, 0.1667, 0.3504], ["C", 0.3333, 0.5, 0.3504], ["C", 0.5, 0.8333, 0.3504], ["C", 0.5, 0.3333, 0.3504], ["C", 0.6667, 0.6667, 0.3504], ["C", 0.8333, 0.0, 0.3504], ["C", 0.6667, 0.1667, 0.3504], ["C", 0.8333, 0.5, 0.3504], ["C", 0.0, 0.8333, 0.3504], ["C", 0.0, 0.3333, 0.3504], ["H", 0.1667, 0.6667, 0.328], ["H", 0.3333, 0.0, 0.328], ["H", 0.1667, 0.1667, 0.328], ["H", 0.3333, 0.5, 0.328], ["H", 0.5, 0.8333, 0.328], ["H", 0.5, 0.3333, 0.328], ["H", 0.6667, 0.6667, 0.328], ["H", 0.8333, 0.0, 0.328], ["H", 0.6667, 0.1667, 0.328], ["H", 0.8333, 0.5, 0.328], ["H", 0.0, 0.8333, 0.328], ["H", 0.0, 0.3333, 0.328], ["Si", 0.0014, 0.5009, 0.0011], ["Si", 0.1679, 0.8337, 0.0013], ["Si", 0.003, 0.0008, 0.9986], ["Si", 0.1628, 0.3287, 0.9977], ["Si", 0.3348, 0.6721, 0.9992], ["Si", 0.329, 0.1627, 0.9996], ["Si", 0.497, 0.5014, 0.0003], ["Si", 0.6663, 0.831, 0.0007], ["Si", 0.4972, 0.0001, 0.002], ["Si", 0.6651, 0.3348, 0.9981], ["Si", 0.8377, 0.6655, 0.9996], ["Si", 0.8274, 0.1613, 0.0006], ["C", 0.168, 0.6673, 0.0137], ["C", 0.3321, 0.9993, 0.0145], ["C", 0.1653, 0.167, 0.0132], ["C", 0.329, 0.5001, 0.0118], ["C", 0.5021, 0.8342, 0.0137], ["C", 0.498, 0.3334, 0.0117], ["C", 0.6685, 0.6653, 0.0126], ["C", 0.8339, 0.9978, 0.0127], ["C", 0.6649, 0.1686, 0.0128], ["C", 0.8324, 0.498, 0.0131], ["C", 0.0004, 0.8338, 0.013], ["C", 0.9971, 0.3304, 0.0119], ["Si", 0.1673, 0.667, 0.053], ["Si", 0.3326, 0.9998, 0.0533], ["Si", 0.1663, 0.1668, 0.0524], ["Si", 0.3318, 0.4995, 0.0521], ["Si", 0.5002, 0.8332, 0.053], ["Si", 0.4995, 0.3332, 0.0521], ["Si", 0.6674, 0.6664, 0.0526], ["Si", 0.8339, 0.9995, 0.0526], ["Si", 0.6664, 0.1676, 0.0527], ["Si", 0.8328, 0.4994, 0.0526], ["Si", 0.0001, 0.8336, 0.0526], ["Si", 0.9995, 0.3324, 0.0523], ["C", 0.1667, 0.5, 0.0659], ["C", 0.3333, 0.8333, 0.0659], ["C", 0.1667, 1.0, 0.0659], ["C", 0.3333, 0.3333, 0.0659], ["C", 0.5, 0.6667, 0.0659], ["C", 0.5, 0.1667, 0.0659], ["C", 0.6667, 0.5, 0.0659], ["C", 0.8333, 0.8333, 0.0659], ["C", 0.6667, 1.0, 0.0659], ["C", 0.8333, 0.3333, 0.0659], ["C", 0.0, 0.6667, 0.0659], ["C", 0.0, 0.1667, 0.0659], ["Si", 0.1667, 0.5, 0.1057], ["Si", 0.3333, 0.8333, 0.1057], ["Si", 0.1667, 1.0, 0.1057], ["Si", 0.3333, 0.3333, 0.1057], ["Si", 0.5, 0.6667, 0.1057], ["Si", 0.5, 0.1667, 0.1057], ["Si", 0.6667, 0.5, 0.1057], ["Si", 0.8333, 0.8333, 0.1057], ["Si", 0.6667, 1.0, 0.1057], ["Si", 0.8333, 0.3333, 0.1057], ["Si", 0.0, 0.6667, 0.1057], ["Si", 0.0, 0.1667, 0.1057], ["C", 0.1667, 0.6667, 0.1189], ["C", 0.3333, 0.0, 0.1189], ["C", 0.1667, 0.1667, 0.1189], ["C", 0.3333, 0.5, 0.1189], ["C", 0.5, 0.8333, 0.1189], ["C", 0.5, 0.3333, 0.1189], ["C", 0.6667, 0.6667, 0.1189], ["C", 0.8333, 0.0, 0.1189], ["C", 0.6667, 0.1667, 0.1189], ["C", 0.8333, 0.5, 0.1189], ["C", 0.0, 0.8333, 0.1189], ["C", 0.0, 0.3333, 0.1189], ["Si", 0.1667, 0.6667, 0.1585], ["Si", 0.3333, 0.0, 0.1585], ["Si", 0.1667, 0.1667, 0.1585], ["Si", 0.3333, 0.5, 0.1585], ["Si", 0.5, 0.8333, 0.1585], ["Si", 0.5, 0.3333, 0.1585], ["Si", 0.6667, 0.6667, 0.1585], ["Si", 0.8333, 0.0, 0.1585], ["Si", 0.6667, 0.1667, 0.1585], ["Si", 0.8333, 0.5, 0.1585], ["Si", 0.0, 0.8333, 0.1585], ["Si", 0.0, 0.3333, 0.1585], ["C", 1.0, 0.5, 0.1716], ["C", 0.1667, 0.8333, 0.1716], ["C", 0.0, 0.0, 0.1716], ["C", 0.1667, 0.3333, 0.1716], ["C", 0.3333, 0.6667, 0.1716], ["C", 0.3333, 0.1667, 0.1716], ["C", 0.5, 0.5, 0.1716], ["C", 0.6667, 0.8333, 0.1716], ["C", 0.5, 1.0, 0.1716], ["C", 0.6667, 0.3333, 0.1716], ["C", 0.8333, 0.6667, 0.1716], ["C", 0.8333, 0.1667, 0.1716], ["Si", 1.0, 0.5, 0.2113], ["Si", 0.1667, 0.8333, 0.2113], ["Si", 0.0, 0.0, 0.2113], ["Si", 0.1667, 0.3333, 0.2113], ["Si", 0.3333, 0.6667, 0.2113], ["Si", 0.3333, 0.1667, 0.2113], ["Si", 0.5, 0.5, 0.2113], ["Si", 0.6667, 0.8333, 0.2113], ["Si", 0.5, 1.0, 0.2113], ["Si", 0.6667, 0.3333, 0.2113], ["Si", 0.8333, 0.6667, 0.2113], ["Si", 0.8333, 0.1667, 0.2113], ["C", 0.1667, 0.6667, 0.2246], ["C", 0.3333, 0.0, 0.2246], ["C", 0.1667, 0.1667, 0.2246], ["C", 0.3333, 0.5, 0.2246], ["C", 0.5, 0.8333, 0.2246], ["C", 0.5, 0.3333, 0.2246], ["C", 0.6667, 0.6667, 0.2246], ["C", 0.8333, 0.0, 0.2246], ["C", 0.6667, 0.1667, 0.2246], ["C", 0.8333, 0.5, 0.2246], ["C", 0.0, 0.8333, 0.2246], ["C", 0.0, 0.3333, 0.2246], ["H", 0.1667, 0.6667, 0.247], ["H", 0.3333, 0.0, 0.247], ["H", 0.1667, 0.1667, 0.247], ["H", 0.3333, 0.5, 0.247], ["H", 0.5, 0.8333, 0.247], ["H", 0.5, 0.3333, 0.247], ["H", 0.6667, 0.6667, 0.247], ["H", 0.8333, 0.0, 0.247], ["H", 0.6667, 0.1667, 0.247], ["H", 0.8333, 0.5, 0.247], ["H", 0.0, 0.8333, 0.247], ["H", 0.0, 0.3333, 0.247], ["O", 0.0242, 0.9686, 0.8756], ["Nb", 0.2296, 0.5713, 0.8907], ["Nb", 0.5631, 0.2336, 0.8662], ["O", 0.6658, 0.3408, 0.964], ["O", 0.4333, 0.1049, 0.8115], ["O", 0.6866, 0.8462, 0.6099], ["O", 0.7386, 0.8241, 0.8135], ["O", 0.5979, 0.2627, 0.903], ["Nb", 0.3582, 0.3958, 0.8364], ["O", 0.1897, 0.6823, 0.9203], ["O", 0.1387, 0.5982, 0.6561], ["O", 0.8638, 0.5048, 0.9184], ["O", 0.6489, 0.3329, 0.6105], ["O", 0.3361, 0.7868, 0.8692], ["Nb", 0.382, 0.9126, 0.841], ["Nb", 0.0029, 0.6506, 0.9406], ["O", 0.7178, 0.8993, 0.8666], ["Nb", 0.3223, 0.334, 0.6361], ["O", 0.6319, 0.0477, 0.7252], ["O", 0.8946, 0.769, 0.7153], ["O", 0.1932, 0.3397, 0.6088], ["Nb", 0.1254, 0.9829, 0.6711], ["O", 0.1505, 0.3176, 0.9638], ["O", 0.5722, 0.7807, 0.7655], ["Nb", 0.6102, 0.9783, 0.6875], ["O", 0.9973, 0.5012, 0.6086], ["O", 0.6652, 0.8235, 0.9653], ["O", 0.1936, 0.1446, 0.9186], ["O", 0.819, 0.5111, 0.6521], ["O", 0.1693, 0.835, 0.9662], ["Al", 0.8943, 0.8037, 0.8083], ["O", 0.7527, 0.3745, 0.8528], ["Nb", 0.842, 0.9928, 0.6305], ["O", 0.0643, 0.564, 0.8688], ["O", 0.057, 0.7874, 0.6642], ["O", 0.4631, 0.5499, 0.8115], ["O", 0.2037, 0.2144, 0.8596], ["Al", 0.1728, 0.0019, 0.9452], ["O", 0.9962, 0.0026, 0.608], ["O", 0.0303, 0.8341, 0.9228], ["O", 0.8986, 0.0088, 0.7446], ["O", 0.5821, 0.9482, 0.9215], ["Nb", 0.2493, 0.0564, 0.8014], ["Al", 0.1089, 0.2443, 0.9304], ["O", 0.3502, 0.7051, 0.9652], ["Nb", 0.4929, 0.156, 0.6383], ["O", 0.3429, 0.6771, 0.6094], ["Nb", 0.7156, 0.9883, 0.8369], ["Nb", 0.0018, 0.9101, 0.742], ["O", 0.918, 0.7904, 0.7724], ["O", 0.0433, 0.9766, 0.8184], ["O", 0.7622, 0.04, 0.6629], ["O", 0.8002, 0.1278, 0.9664], ["Nb", 0.7018, 0.9674, 0.7539], ["O", 0.5099, 0.4957, 0.6096], ["Nb", 0.3237, 0.6572, 0.6481], ["Al", 0.6644, 0.5057, 0.6328], ["O", 0.5005, 0.8445, 0.82], ["Nb", 0.7633, 0.996, 0.937], ["O", 0.3139, 0.9756, 0.9234], ["Al", 0.5543, 0.7306, 0.8013], ["Al", 0.0343, 0.0802, 0.8467], ["O", 0.5854, 0.1318, 0.6689], ["Nb", 0.3836, 0.8667, 0.9384], ["O", 0.1306, 0.7989, 0.6096], ["O", 0.9101, 0.1305, 0.8362], ["O", 0.4239, 0.6422, 0.912], ["O", 0.926, 0.1248, 0.9179], ["O", 0.1456, 0.0073, 0.7089], ["O", 0.354, 0.0709, 0.8676], ["O", 0.5996, 0.5374, 0.7129], ["O", 0.2723, 0.2469, 0.8076], ["O", 0.7259, 0.0588, 0.7857], ["O", 0.3401, 0.1856, 0.6094], ["Nb", 0.9904, 0.6348, 0.6356], ["O", 0.6728, 0.6451, 0.6568], ["O", 0.0134, 0.5227, 0.9669], ["O", 0.8264, 0.6457, 0.6096], ["O", 0.9363, 0.95, 0.6607], ["O", 0.2151, 0.8664, 0.8213], ["O", 0.192, 0.1923, 0.6586], ["O", 0.2954, 0.5019, 0.8583], ["O", 0.4397, 0.8241, 0.6703], ["Nb", 0.7093, 0.6913, 0.6946], ["O", 0.8425, 0.6722, 0.8785], ["O", 0.4961, 0.5265, 0.966], ["O", 0.8565, 0.6611, 0.9651], ["O", 0.1937, 0.0058, 0.7644], ["O", 0.5015, 0.3404, 0.6508], ["O", 0.3138, 0.0333, 0.6548], ["O", 0.4829, 0.9942, 0.9678], ["O", 0.1485, 0.398, 0.9081], ["O", 0.0114, 0.0004, 0.9641], ["O", 0.8477, 0.1505, 0.6097], ["Al", 0.2136, 0.0932, 0.885], ["O", 0.7571, 0.8172, 0.9186], ["O", 0.5956, 0.0758, 0.8519], ["Nb", 0.57, 0.6455, 0.9344], ["Nb", 0.899, 0.5691, 0.857], ["O", 0.6119, 0.5146, 0.9193], ["O", 0.497, 0.3665, 0.8546], ["O", 0.3485, 0.5037, 0.6574], ["O", 0.9045, 0.6585, 0.8236], ["Al", 0.9039, 0.8308, 0.8985], ["Al", 0.6805, 0.3994, 0.93], ["O", 0.5007, 0.0261, 0.6106], ["O", 0.3112, 0.1389, 0.9666], ["O", 0.6534, 0.8357, 0.7043]]}, "definitions": "The barrier for holes is the channel's valence edge less the insulator's, and that for electrons is the insulator's conduction edge less the channel's. By our own rule, the glass's valence edge passes over one filled level for every 20 anions, which in oxides usually puts it 0.2 to 0.7 eV under the highest, and with nitrogen can put it further. Its conduction edge passes over up to as many empty levels that are spread over fewer than ten atoms.", "run_times": ["r²SCAN and HSE06 on the channel's crystal (8 atoms): 8 s on 16 vCPUs (Intel Xeon).", "melt, quench and vibrations of the glass with PET-MAD, 6 runs (96 atoms): 1,932 to 2,363 s each on 4 vCPUs (AMD EPYC).", "r²SCAN relaxation of the glass in the DFT code, 6 runs (96 atoms): 235 to 810 s each on 16 vCPUs (AMD EPYC, Intel Xeon).", "levels of the glass in the DFT code, once with HSE06 and twice with dielectric-dependent PBE0, 6 runs (96 atoms): 204 to 432 s each on 16 vCPUs (AMD EPYC, Intel Xeon).", "melt and quench of the insulator on the channel with PET-MAD, 10 runs (276 atoms): 1,043 to 2,283 s each on 16 vCPUs (AMD EPYC).", "r²SCAN relaxation of the stack in the DFT code, 10 runs (372 atoms): 255 to 457 s each on 16 vCPUs (AMD EPYC, Intel Xeon)."]}